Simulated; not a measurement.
{"material": "amorphous Al₀.₉Y₀.₁O₁.₅ on SiGe", "family": "amorphous insulators on silicon, germanium and other cubic channels", "design": {"channel": "SiGe", "host": "Al", "guest": "Y", "share": 0.1, "nitrogen": 0}, "what": "one periodic stack of amorphous Al₀.₉Y₀.₁O₁.₅ and SiGe(001), with two interfaces", "formula": "Al50Y6Ge44O100Si44", "method": "A stack is periodic, with two abrupt interfaces on SiGe(001), and has no native oxide, interlayer, hydrogen or fixed charge. The insulator has just enough extra anions to take the electrons of the faces' cut bonds. The channel is an unstrained, ordered cell of eight atoms, and not a random alloy. The insulator was melted and quenched between the faces by the learned potential PET-MAD, with every mass set to 25 u, under restraints that keep the channel whole, its back bonds free of anions, the anions apart and the film unpolarised. Then r²SCAN relaxed it for up to about eight steps at one k-point, with the channel's inner planes held, and lined up the two sides by the potentials at their atoms. The insulator's edges are medians over 6 cells of the glass alone, which PET-MAD quenched and r²SCAN relaxed. They are from PBE0 with 1/ε∞ of exact exchange, in one snapshot of PET-MAD's zero-point and 300 K vibrations. The channel's edges are HSE06's at r²SCAN's lattice, with the valence edge raised as spin–orbit coupling raises r²SCAN's. The code is our DFT code, but for the channel's lattice and spin–orbit shift and the glass's ε∞, which are VASP's.", "check_against_measurements": {"summary": "This method failed its check, against internal photoemission from one group on 12 channels and photoemission from seven groups on silicon. Between channels, a change in the insulator's conduction edge over the channel's valence edge was 0.68 eV off (root mean square), where 0.5 was allowed and predicting no change gives 0.70. A change of insulator was 0.69 eV off for electrons, against 0.64, and 0.87 for holes, against 0.92. Without silica, both were about twice as far off as predicting no change. Against internal photoemission, the conduction edges of insulators other than silica lay 0.5 eV too low on silicon, on average, and 0.5 eV too high on germanium. Barriers for holes were 0.7 eV too high on average, and Al₂O₃'s and HfO₂'s on silicon 0.9 to 2.3 eV too high. Nine of the alloy channels weren't compared, SiGe among them. The channel's gap, which the barrier for electrons subtracts, is unchecked, as are the density, the permittivity and the bonds.", "properties": {}}, "caveats": ["The potential feels no long-range field, and it sets where the ions near the interface end up, and so the interface's dipole. Melting eight pairs again in r²SCAN moved their mean barriers by up to 0.7 eV, and the standard errors leave that out.", "A stack has a gap if r²SCAN gives it over 0.3 eV at its one k-point. The others are averaged in, and the mean is unsound if they are the majority.", "By our own rule, a cell is partly crystallised if its cations' strongest Bragg peak is over half a perfect crystal's. Glassy ones have 0.15 to 0.4 of it, and some lie between.", "The hybrid's gaps of these glasses can miss those of real films by about 2 eV either way. Silica's is 9.9 eV against a measured 8.9 (Afanas'ev and Stesmans, 2000)."], "this_stack": {"electron_barrier_ev": 1.541, "hole_barrier_ev": 4.626, "r2scan_gap_at_one_k_point_ev": 1.141}, "mean_of_all_stacks": {"electron_barrier_ev": 2.011, "hole_barrier_ev": 4.156, "percent_with_a_gap": 90.0}, "partly_crystallised": false, "strongest_bragg_peak_of_the_cations": 0.183, "mean_atom_of_the_channel_faces": {"bonds_to_insulator_anions": 2.0, "bonds_to_insulator_cations": 0.0, "bonds_along_the_face": 0.0, "share_with_under_four_bonds": 0.0}, "largest_force_left_ev_angstrom": 0.104, "quench_ps": 14.1, "structure_from_learned_potential": {"lattice_angstrom": [[11.106, 0.0, 0.0], [0.0, 11.106, 0.0], [0.0, 0.0, 32.323]], "sites_fractional": [["Si", 0.0405, 0.0304, 0.4311], ["Ge", 0.225, 0.2639, 0.433], ["Si", 0.9919, 0.4948, 0.4198], ["Ge", 0.2853, 0.7851, 0.4324], ["Si", 0.4993, 0.9911, 0.4313], ["Ge", 0.7936, 0.2803, 0.4248], ["Si", 0.5489, 0.5053, 0.4377], ["Ge", 0.7469, 0.7316, 0.4296], ["Si", 0.1215, 0.3776, 0.3809], ["Ge", 0.3858, 0.1402, 0.3929], ["Si", 0.1367, 0.8865, 0.3879], ["Ge", 0.3964, 0.6225, 0.3949], ["Si", 0.6325, 0.3786, 0.3863], ["Ge", 0.8987, 0.126, 0.3857], ["Si", 0.6253, 0.8763, 0.388], ["Ge", 0.8842, 0.6354, 0.3813], ["Si", 0.006, 0.251, 0.3401], ["Ge", 0.2579, 0.013, 0.3453], ["Si", 0.0141, 0.7615, 0.3436], ["Ge", 0.2575, 0.5094, 0.346], ["Si", 0.5067, 0.2538, 0.3453], ["Ge", 0.7528, 0.004, 0.3458], ["Si", 0.506, 0.7479, 0.3454], ["Ge", 0.7504, 0.5055, 0.3423], ["Si", 0.1223, 0.125, 0.3006], ["Ge", 0.3778, 0.375, 0.3006], ["Si", 0.1223, 0.625, 0.3006], ["Ge", 0.3778, 0.875, 0.3006], ["Si", 0.6223, 0.125, 0.3006], ["Ge", 0.8778, 0.375, 0.3006], ["Si", 0.6223, 0.625, 0.3006], ["Ge", 0.8778, 0.875, 0.3006], ["Si", 0.0027, 0.0, 0.2577], ["Ge", 0.2472, 0.25, 0.2577], ["Si", 0.0027, 0.5, 0.2577], ["Ge", 0.2472, 0.75, 0.2577], ["Si", 0.5027, 0.0, 0.2577], ["Ge", 0.7472, 0.25, 0.2577], ["Si", 0.5027, 0.5, 0.2577], ["Ge", 0.7472, 0.75, 0.2577], ["Si", 0.1223, 0.375, 0.2147], ["Ge", 0.3778, 0.125, 0.2147], ["Si", 0.1223, 0.875, 0.2147], ["Ge", 0.3778, 0.625, 0.2147], ["Si", 0.6223, 0.375, 0.2147], ["Ge", 0.8778, 0.125, 0.2147], ["Si", 0.6223, 0.875, 0.2147], ["Ge", 0.8778, 0.625, 0.2147], ["Si", 0.0027, 0.25, 0.1718], ["Ge", 0.2472, 0.0, 0.1718], ["Si", 0.0027, 0.75, 0.1718], ["Ge", 0.2472, 0.5, 0.1718], ["Si", 0.5027, 0.25, 0.1718], ["Ge", 0.7472, 0.0, 0.1718], ["Si", 0.5027, 0.75, 0.1718], ["Ge", 0.7472, 0.5, 0.1718], ["Si", 0.1223, 0.125, 0.1288], ["Ge", 0.3778, 0.375, 0.1288], ["Si", 0.1223, 0.625, 0.1288], ["Ge", 0.3778, 0.875, 0.1288], ["Si", 0.6223, 0.125, 0.1288], ["Ge", 0.8778, 0.375, 0.1288], ["Si", 0.6223, 0.625, 0.1288], ["Ge", 0.8778, 0.875, 0.1288], ["Si", 0.0045, 0.9981, 0.0842], ["Ge", 0.2516, 0.2462, 0.086], ["Si", 0.9987, 0.5031, 0.0872], ["Ge", 0.2507, 0.7492, 0.0834], ["Si", 0.5021, 0.9954, 0.0836], ["Ge", 0.7471, 0.2516, 0.0879], ["Si", 0.4974, 0.5023, 0.0865], ["Ge", 0.7486, 0.7481, 0.0824], ["Si", 0.1168, 0.3731, 0.0486], ["Ge", 0.3753, 0.12, 0.0406], ["Si", 0.1215, 0.8678, 0.0391], ["Ge", 0.3817, 0.6213, 0.0389], ["Si", 0.6143, 0.3711, 0.0473], ["Ge", 0.8798, 0.1352, 0.0451], ["Si", 0.6151, 0.8665, 0.0374], ["Ge", 0.8863, 0.6215, 0.0393], ["Si", 0.0187, 0.2456, 0.0019], ["Ge", 0.2239, 0.0204, 0.9953], ["Si", 0.0309, 0.7189, 0.9942], ["Ge", 0.2259, 0.4999, 0.0025], ["Si", 0.5238, 0.2288, 0.003], ["Ge", 0.7352, 0.0248, 0.0056], ["Si", 0.5238, 0.71, 0.9913], ["Ge", 0.7326, 0.498, 0.0044], ["O", 0.1332, 0.3724, 0.5928], ["O", 0.4828, 0.4718, 0.9144], ["O", 0.687, 0.2862, 0.616], ["O", 0.2598, 0.4025, 0.8844], ["Y", 0.3919, 0.3275, 0.7146], ["Al", 0.6829, 0.1173, 0.4996], ["O", 0.7118, 0.3386, 0.8021], ["O", 0.2596, 0.087, 0.774], ["O", 0.604, 0.219, 0.5312], ["O", 0.4097, 0.9363, 0.6392], ["O", 0.581, 0.0433, 0.4676], ["O", 0.5176, 0.4341, 0.4799], ["Y", 0.8691, 0.2406, 0.7679], ["Al", 0.7624, 0.9734, 0.7922], ["O", 0.4834, 0.2707, 0.9563], ["Y", 0.4933, 0.6143, 0.6436], ["Al", 0.0201, 0.6956, 0.587], ["O", 0.7338, 0.9159, 0.8407], ["O", 0.7569, 0.0085, 0.5318], ["O", 0.8365, 0.1925, 0.6939], ["O", 0.6597, 0.5993, 0.4498], ["O", 0.8009, 0.0713, 0.6165], ["Al", 0.5044, 0.639, 0.8992], ["O", 0.4691, 0.719, 0.9457], ["Al", 0.9463, 0.122, 0.5972], ["O", 0.7681, 0.2216, 0.4733], ["O", 0.7496, 0.8107, 0.9163], ["O", 0.994, 0.3308, 0.9598], ["O", 0.4611, 0.2017, 0.6268], ["Al", 0.4088, 0.3597, 0.6243], ["O", 0.1868, 0.0123, 0.8546], ["O", 0.9165, 0.5053, 0.8165], ["O", 0.3797, 0.788, 0.5652], ["O", 0.5516, 0.0343, 0.5825], ["O", 0.037, 0.176, 0.6448], ["Al", 0.9847, 0.375, 0.5699], ["Al", 0.5284, 0.1611, 0.9122], ["O", 0.4074, 0.1113, 0.7078], ["O", 0.6373, 0.619, 0.9883], ["O", 0.0649, 0.7928, 0.8394], ["O", 0.9621, 0.4339, 0.7428], ["O", 0.8652, 0.7088, 0.8528], ["Al", 0.5709, 0.3771, 0.5268], ["Al", 0.356, 0.9974, 0.7447], ["Al", 0.9039, 0.8627, 0.8472], ["O", 0.3866, 0.6244, 0.8543], ["O", 0.7215, 0.0994, 0.7645], ["Al", 0.3768, 0.3531, 0.9217], ["O", 0.6252, 0.1325, 0.9881], ["O", 0.0657, 0.5634, 0.4562], ["O", 0.9213, 0.9507, 0.7983], ["O", 0.9599, 0.9448, 0.6993], ["O", 0.1306, 0.1366, 0.4464], ["Y", 0.9058, 0.8817, 0.5201], ["O", 0.9356, 0.6904, 0.7694], ["O", 0.9342, 0.2333, 0.5626], ["O", 0.5745, 0.2644, 0.7353], ["O", 0.8205, 0.7423, 0.4788], ["O", 0.1078, 0.8551, 0.7654], ["Al", 0.1423, 0.4832, 0.4957], ["Al", 0.9727, 0.1102, 0.6922], ["O", 0.214, 0.3403, 0.7481], ["O", 0.1529, 0.8973, 0.6366], ["Al", 0.8766, 0.8961, 0.9346], ["O", 0.1183, 0.7925, 0.5571], ["Y", 0.0124, 0.1209, 0.8634], ["O", 0.2035, 0.5943, 0.733], ["O", 0.1302, 0.5471, 0.8298], ["O", 0.5441, 0.7247, 0.7831], ["Al", 0.1572, 0.2049, 0.7698], ["Al", 0.8675, 0.5436, 0.7657], ["O", 0.6205, 0.0827, 0.6765], ["Al", 0.6025, 0.8262, 0.7431], ["O", 0.1285, 0.6151, 0.9799], ["O", 0.0082, 0.4609, 0.5252], ["O", 0.7908, 0.3908, 0.8842], ["O", 0.7561, 0.8598, 0.7518], ["O", 0.3762, 0.1912, 0.8974], ["O", 0.2225, 0.3597, 0.4769], ["O", 0.5693, 0.7082, 0.7057], ["O", 0.3982, 0.8957, 0.4462], ["Al", 0.1772, 0.8901, 0.8177], ["O", 0.0192, 0.3925, 0.8882], ["Al", 0.1493, 0.9386, 0.5821], ["Al", 0.6394, 0.8918, 0.8845], ["Al", 0.2613, 0.7323, 0.5341], ["O", 0.9386, 0.9559, 0.8889], ["O", 0.7028, 0.8309, 0.5937], ["Al", 0.2921, 0.8505, 0.6613], ["O", 0.1136, 0.1403, 0.99], ["O", 0.3489, 0.5052, 0.6105], ["O", 0.8947, 0.5814, 0.9289], ["Al", 0.7361, 0.28, 0.8517], ["Al", 0.2643, 0.5318, 0.8564], ["O", 0.0028, 0.9898, 0.5755], ["O", 0.7036, 0.4543, 0.5426], ["O", 0.9275, 0.7604, 0.6275], ["O", 0.5792, 0.0204, 0.9043], ["Al", 0.1911, 0.7558, 0.735], ["O", 0.2947, 0.873, 0.7157], ["Al", 0.5585, 0.2102, 0.5838], ["O", 0.0648, 0.2701, 0.8114], ["O", 0.6559, 0.5854, 0.8928], ["O", 0.0356, 0.1603, 0.7382], ["O", 0.8907, 0.4569, 0.6022], ["Al", 0.2157, 0.5081, 0.585], ["O", 0.2259, 0.5692, 0.5347], ["O", 0.2791, 0.0106, 0.5689], ["Al", 0.5686, 0.605, 0.7477], ["O", 0.089, 0.7336, 0.6911], ["O", 0.2393, 0.7545, 0.4824], ["Al", 0.7351, 0.174, 0.6531], ["Al", 0.1167, 0.4568, 0.7307], ["Al", 0.4673, 0.0767, 0.6582], ["O", 0.2686, 0.9945, 0.9442], ["O", 0.6086, 0.2738, 0.885], ["Al", 0.7939, 0.6614, 0.8994], ["Al", 0.7859, 0.7049, 0.6026], ["Al", 0.4416, 0.7545, 0.8248], ["O", 0.6864, 0.585, 0.6166], ["O", 0.8213, 0.0155, 0.961], ["Al", 0.0332, 0.4136, 0.8352], ["O", 0.8815, 0.417, 0.4433], ["O", 0.3213, 0.835, 0.8036], ["Al", 0.2559, 0.0845, 0.9], ["Al", 0.7374, 0.4373, 0.598], ["O", 0.8861, 0.6823, 0.5569], ["O", 0.5208, 0.9629, 0.7496], ["O", 0.8437, 0.1765, 0.8355], ["O", 0.7424, 0.4126, 0.957], ["Al", 0.9451, 0.8523, 0.7538], ["O", 0.7122, 0.5257, 0.7511], ["O", 0.126, 0.6114, 0.6134], ["Al", 0.7031, 0.9804, 0.5828], ["O", 0.9787, 0.8035, 0.9589], ["O", 0.2507, 0.3914, 0.9588], ["O", 0.4869, 0.4747, 0.7579], ["Al", 0.0178, 0.8442, 0.662], ["O", 0.488, 0.358, 0.5737], ["Al", 0.6199, 0.3889, 0.7642], ["Al", 0.1347, 0.3166, 0.6446], ["Al", 0.5937, 0.1061, 0.7314], ["Y", 0.8386, 0.5479, 0.5035], ["Al", 0.1329, 0.341, 0.922], ["Al", 0.6445, 0.4276, 0.91], ["Al", 0.9942, 0.6543, 0.8244], ["Al", 0.8912, 0.4266, 0.9251], ["O", 0.4885, 0.4343, 0.6669], ["O", 0.3116, 0.694, 0.6612], ["O", 0.1385, 0.1901, 0.9073], ["O", 0.1168, 0.4544, 0.6755], ["O", 0.285, 0.3006, 0.6565], ["O", 0.9777, 0.9636, 0.4688], ["Al", 0.4119, 0.9377, 0.5813], ["O", 0.5294, 0.7859, 0.8686], ["Al", 0.173, 0.6083, 0.6679]]}, "structure_after_r2scan": {"lattice_angstrom": [[11.106, 0.0, 0.0], [0.0, 11.106, 0.0], [0.0, 0.0, 32.323]], "sites_fractional": [["Si", 0.0334, 0.0263, 0.4303], ["Ge", 0.2158, 0.2578, 0.4328], ["Si", 0.9842, 0.4911, 0.419], ["Ge", 0.2797, 0.7834, 0.4321], ["Si", 0.4923, 0.9862, 0.4306], ["Ge", 0.7855, 0.2783, 0.4248], ["Si", 0.5399, 0.5025, 0.4357], ["Ge", 0.7375, 0.7272, 0.4281], ["Si", 0.1164, 0.3733, 0.381], ["Ge", 0.381, 0.1393, 0.3937], ["Si", 0.1326, 0.883, 0.3881], ["Ge", 0.3892, 0.6216, 0.395], ["Si", 0.6275, 0.375, 0.386], ["Ge", 0.8921, 0.1258, 0.3861], ["Si", 0.6196, 0.8738, 0.3872], ["Ge", 0.8795, 0.6345, 0.381], ["Si", 0.0019, 0.2477, 0.3399], ["Ge", 0.255, 0.0108, 0.3455], ["Si", 0.0112, 0.7596, 0.3432], ["Ge", 0.2538, 0.5055, 0.3458], ["Si", 0.5025, 0.2509, 0.3448], ["Ge", 0.7502, 0.001, 0.3453], ["Si", 0.5021, 0.7447, 0.3449], ["Ge", 0.7473, 0.5022, 0.3421], ["Si", 0.1223, 0.125, 0.3006], ["Ge", 0.3778, 0.375, 0.3006], ["Si", 0.1223, 0.625, 0.3006], ["Ge", 0.3778, 0.875, 0.3006], ["Si", 0.6223, 0.125, 0.3006], ["Ge", 0.8778, 0.375, 0.3006], ["Si", 0.6223, 0.625, 0.3006], ["Ge", 0.8778, 0.875, 0.3006], ["Si", 0.0027, 0.0, 0.2577], ["Ge", 0.2472, 0.25, 0.2577], ["Si", 0.0027, 0.5, 0.2577], ["Ge", 0.2472, 0.75, 0.2577], ["Si", 0.5027, 0.0, 0.2577], ["Ge", 0.7472, 0.25, 0.2577], ["Si", 0.5027, 0.5, 0.2577], ["Ge", 0.7472, 0.75, 0.2577], ["Si", 0.1223, 0.375, 0.2147], ["Ge", 0.3778, 0.125, 0.2147], ["Si", 0.1223, 0.875, 0.2147], ["Ge", 0.3778, 0.625, 0.2147], ["Si", 0.6223, 0.375, 0.2147], ["Ge", 0.8778, 0.125, 0.2147], ["Si", 0.6223, 0.875, 0.2147], ["Ge", 0.8778, 0.625, 0.2147], ["Si", 0.0027, 0.25, 0.1718], ["Ge", 0.2472, 0.0, 0.1718], ["Si", 0.0027, 0.75, 0.1718], ["Ge", 0.2472, 0.5, 0.1718], ["Si", 0.5027, 0.25, 0.1718], ["Ge", 0.7472, 0.0, 0.1718], ["Si", 0.5027, 0.75, 0.1718], ["Ge", 0.7472, 0.5, 0.1718], ["Si", 0.1223, 0.125, 0.1288], ["Ge", 0.3778, 0.375, 0.1288], ["Si", 0.1223, 0.625, 0.1288], ["Ge", 0.3778, 0.875, 0.1288], ["Si", 0.6223, 0.125, 0.1288], ["Ge", 0.8778, 0.375, 0.1288], ["Si", 0.6223, 0.625, 0.1288], ["Ge", 0.8778, 0.875, 0.1288], ["Si", 0.0024, 0.9993, 0.0846], ["Ge", 0.2494, 0.2478, 0.0866], ["Si", 0.9965, 0.5044, 0.0877], ["Ge", 0.2483, 0.7502, 0.0837], ["Si", 0.5, 0.9959, 0.0838], ["Ge", 0.7452, 0.2526, 0.0884], ["Si", 0.4954, 0.5023, 0.0868], ["Ge", 0.7465, 0.7483, 0.0826], ["Si", 0.1124, 0.3725, 0.0493], ["Ge", 0.3704, 0.1196, 0.0412], ["Si", 0.1174, 0.8681, 0.0395], ["Ge", 0.3764, 0.6195, 0.039], ["Si", 0.6097, 0.369, 0.0475], ["Ge", 0.8753, 0.1342, 0.0454], ["Si", 0.6114, 0.865, 0.0376], ["Ge", 0.8814, 0.6196, 0.0391], ["Si", 0.0139, 0.2452, 0.0033], ["Ge", 0.2184, 0.0199, 0.9963], ["Si", 0.0253, 0.7199, 0.9953], ["Ge", 0.218, 0.499, 0.0033], ["Si", 0.5188, 0.2257, 0.0037], ["Ge", 0.7311, 0.0224, 0.0064], ["Si", 0.5194, 0.7077, 0.9927], ["Ge", 0.7259, 0.496, 0.0052], ["O", 0.1141, 0.3677, 0.5918], ["O", 0.4714, 0.4667, 0.9166], ["O", 0.6681, 0.2795, 0.615], ["O", 0.2463, 0.3984, 0.8852], ["Y", 0.3701, 0.3205, 0.7132], ["Al", 0.6721, 0.1149, 0.499], ["O", 0.6913, 0.3312, 0.8022], ["O", 0.2436, 0.0862, 0.7731], ["O", 0.5871, 0.2148, 0.5297], ["O", 0.3939, 0.9291, 0.6382], ["O", 0.5752, 0.0364, 0.467], ["O", 0.5051, 0.4326, 0.4782], ["Y", 0.8517, 0.235, 0.7691], ["Al", 0.7415, 0.9597, 0.7907], ["O", 0.4719, 0.2636, 0.9572], ["Y", 0.4746, 0.6076, 0.6426], ["Al", 0.0021, 0.691, 0.5859], ["O", 0.7167, 0.9108, 0.8407], ["O", 0.7438, 0.005, 0.5317], ["O", 0.8145, 0.1848, 0.6942], ["O", 0.6522, 0.5944, 0.4492], ["O", 0.7825, 0.0648, 0.6162], ["Al", 0.4923, 0.6324, 0.901], ["O", 0.4611, 0.7142, 0.9472], ["Al", 0.9279, 0.1154, 0.5967], ["O", 0.7581, 0.2203, 0.4736], ["O", 0.7372, 0.8064, 0.9165], ["O", 0.9846, 0.3287, 0.961], ["O", 0.4397, 0.1962, 0.6239], ["Al", 0.3897, 0.3547, 0.6226], ["O", 0.1707, 0.0071, 0.855], ["O", 0.9008, 0.4996, 0.8163], ["O", 0.3639, 0.7811, 0.5649], ["O", 0.5348, 0.0286, 0.581], ["O", 0.0164, 0.1711, 0.6449], ["Al", 0.9663, 0.3686, 0.5683], ["Al", 0.5134, 0.1564, 0.9125], ["O", 0.3692, 0.1097, 0.702], ["O", 0.6347, 0.6192, 0.9885], ["O", 0.0444, 0.7881, 0.8392], ["O", 0.9408, 0.4274, 0.7426], ["O", 0.847, 0.7028, 0.8526], ["Al", 0.5543, 0.3734, 0.5251], ["Al", 0.333, 0.0012, 0.7404], ["Al", 0.8847, 0.8573, 0.8467], ["O", 0.3746, 0.6143, 0.8563], ["O", 0.7068, 0.0921, 0.7655], ["Al", 0.3643, 0.3491, 0.9228], ["O", 0.6209, 0.1306, 0.989], ["O", 0.0594, 0.5581, 0.4554], ["O", 0.9, 0.9394, 0.7965], ["O", 0.9425, 0.9388, 0.6995], ["O", 0.126, 0.1288, 0.4469], ["Y", 0.8926, 0.8786, 0.5182], ["O", 0.9177, 0.6851, 0.7689], ["O", 0.9179, 0.2259, 0.5618], ["O", 0.5491, 0.2534, 0.7373], ["O", 0.8092, 0.7393, 0.4779], ["O", 0.0956, 0.8494, 0.7658], ["Al", 0.1279, 0.4759, 0.4953], ["Al", 0.9522, 0.105, 0.6925], ["O", 0.1926, 0.3349, 0.7464], ["O", 0.1357, 0.8907, 0.6363], ["Al", 0.8659, 0.8905, 0.9346], ["O", 0.1019, 0.7871, 0.5563], ["Y", 0.9974, 0.1162, 0.8645], ["O", 0.1833, 0.5879, 0.7318], ["O", 0.1145, 0.5429, 0.8307], ["O", 0.5198, 0.7195, 0.7826], ["Al", 0.1383, 0.201, 0.7694], ["Al", 0.8479, 0.5382, 0.7658], ["O", 0.5974, 0.0825, 0.676], ["Al", 0.5718, 0.8213, 0.7417], ["O", 0.123, 0.6157, 0.9808], ["O", 0.9914, 0.457, 0.5243], ["O", 0.7778, 0.3841, 0.8848], ["O", 0.7239, 0.8524, 0.7505], ["O", 0.3619, 0.189, 0.8979], ["O", 0.2096, 0.3523, 0.4774], ["O", 0.5437, 0.6996, 0.7052], ["O", 0.3906, 0.8938, 0.4472], ["Al", 0.1613, 0.8809, 0.8193], ["O", 0.0059, 0.3883, 0.8888], ["Al", 0.1327, 0.9324, 0.5817], ["Al", 0.6248, 0.8862, 0.8852], ["Al", 0.2458, 0.7263, 0.5332], ["O", 0.9226, 0.9505, 0.8881], ["O", 0.684, 0.8253, 0.5938], ["Al", 0.2755, 0.8444, 0.6604], ["O", 0.1089, 0.1411, 0.9908], ["O", 0.3306, 0.5008, 0.6093], ["O", 0.8827, 0.5768, 0.9284], ["Al", 0.7206, 0.2755, 0.852], ["Al", 0.2489, 0.5267, 0.857], ["O", 0.9858, 0.983, 0.5759], ["O", 0.6872, 0.4494, 0.5417], ["O", 0.9098, 0.7546, 0.6269], ["O", 0.5625, 0.0148, 0.9045], ["Al", 0.1757, 0.7496, 0.7346], ["O", 0.2773, 0.8673, 0.7149], ["Al", 0.5405, 0.2058, 0.582], ["O", 0.0498, 0.2663, 0.8116], ["O", 0.6432, 0.5793, 0.8936], ["O", 0.0151, 0.1534, 0.7388], ["O", 0.8728, 0.4466, 0.6017], ["Al", 0.1966, 0.5035, 0.5844], ["O", 0.2087, 0.5642, 0.5343], ["O", 0.2626, 0.0038, 0.569], ["Al", 0.5483, 0.5983, 0.7478], ["O", 0.0695, 0.7297, 0.6912], ["O", 0.2287, 0.7522, 0.4818], ["Al", 0.716, 0.1687, 0.6521], ["Al", 0.0948, 0.4512, 0.7299], ["Al", 0.4452, 0.0732, 0.6563], ["O", 0.2581, 0.9934, 0.9446], ["O", 0.5941, 0.2693, 0.8856], ["Al", 0.7801, 0.6565, 0.8998], ["Al", 0.7678, 0.6992, 0.6016], ["Al", 0.4255, 0.7451, 0.8268], ["O", 0.6692, 0.5784, 0.616], ["O", 0.8133, 0.0119, 0.9608], ["Al", 0.0175, 0.4087, 0.8357], ["O", 0.8733, 0.415, 0.4431], ["O", 0.3014, 0.8194, 0.8077], ["Al", 0.2421, 0.0811, 0.9], ["Al", 0.7195, 0.4312, 0.5968], ["O", 0.8679, 0.6765, 0.5563], ["O", 0.4962, 0.9643, 0.7463], ["O", 0.8314, 0.1754, 0.8358], ["O", 0.7321, 0.4092, 0.9576], ["Al", 0.9365, 0.8449, 0.7534], ["O", 0.6916, 0.5188, 0.7519], ["O", 0.1065, 0.6063, 0.613], ["Al", 0.6861, 0.9741, 0.5817], ["O", 0.9694, 0.7992, 0.9589], ["O", 0.239, 0.3887, 0.9594], ["O", 0.4665, 0.4674, 0.7576], ["Al", 0.9994, 0.839, 0.6613], ["O", 0.4714, 0.3548, 0.5722], ["Al", 0.5979, 0.381, 0.7645], ["Al", 0.1136, 0.313, 0.6436], ["Al", 0.5849, 0.1, 0.7314], ["Y", 0.8203, 0.544, 0.5015], ["Al", 0.1204, 0.3375, 0.9226], ["Al", 0.6326, 0.4225, 0.9111], ["Al", 0.9763, 0.6487, 0.8245], ["Al", 0.8786, 0.4218, 0.9256], ["O", 0.47, 0.4272, 0.6659], ["O", 0.2915, 0.6877, 0.6608], ["O", 0.1244, 0.1861, 0.9077], ["O", 0.0938, 0.4499, 0.6748], ["O", 0.2645, 0.3, 0.6547], ["O", 0.9664, 0.9628, 0.4683], ["Al", 0.3962, 0.9313, 0.5803], ["O", 0.5169, 0.7779, 0.8695], ["Al", 0.1518, 0.6033, 0.6676]]}, "definitions": "The barrier for holes is the channel's valence edge less the insulator's, and that for electrons is the insulator's conduction edge less the channel's. By our own rule, the glass's valence edge passes over one filled level for every 20 anions, which in oxides usually puts it 0.2 to 0.7 eV under the highest, and with nitrogen can put it further. Its conduction edge passes over up to as many empty levels that are spread over fewer than ten atoms.", "run_times": ["r²SCAN and HSE06 on the channel's crystal in our DFT code (8 atoms): 40 s on 16 vCPUs (AMD EPYC).", "melt, quench and vibrations of the glass with PET-MAD, 6 runs (120 atoms): 1,290 to 1,602 s each on 4 vCPUs (Intel Xeon).", "r²SCAN relaxation of the glass in our DFT code, 6 runs (120 atoms): 128 to 296 s each on 16 vCPUs (AMD EPYC, Intel Xeon).", "levels of the glass in our DFT code, once with HSE06 and twice with dielectric-dependent PBE0, 6 runs (120 atoms): 147 to 430 s each on 16 vCPUs (AMD EPYC, Intel Xeon).", "melt and quench of the insulator on the channel with PET-MAD, 10 runs (244 atoms): 1,298 to 1,813 s each on 16 vCPUs (AMD EPYC).", "r²SCAN relaxation of the stack in our DFT code, 10 runs (244 atoms): 127 to 325 s each on 16 vCPUs (AMD EPYC, Intel Xeon)."]}